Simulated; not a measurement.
{"formula": "Ca2Pd3As", "space_group": "R-3m", "property": "electric field gradients and quadrupole couplings", "method": {"name": "r²SCAN", "program": "dft", "known_error": "In our tests on 74 crystals, 83 quadrupole couplings of various elements lay typically 10% from the measured ones, and within 25% four times in five, though small ones can be far off."}, "notes": ["The gradients are for atoms at rest. Vzz is the tensor's principal value of largest size. A coupling is the size of eQVzz/h, for the isotope's tabulated quadrupole moment Q (Stone, IAEA, INDC(NDS)-0833, 2021)."], "caution": "Some of these results are doubtful; see the notes after them.", "values": {"sites": {"Ca": {"Vzz_1e21_V_per_m2": -1.0, "asymmetry": 0.0, "isotope": "43Ca", "quadrupole_coupling_size_MHz": 0.99, "highest_NQR_line_MHz": 0.212}, "Pd": {"Vzz_1e21_V_per_m2": null}, "As": {"Vzz_1e21_V_per_m2": 7.81, "asymmetry": 0.0, "Vzz_axis": "along c", "isotope": "75As", "quadrupole_coupling_size_MHz": 58.8, "highest_NQR_line_MHz": 29.4}}}, "structure": {"cell": {"a": 5.559, "c": 12.626}, "sites": [["Ca", "6c", 0, 0, 0.3734], ["Pd", "9d", 0.5, 0, 0.5], ["As", "3a", 0, 0, 0]], "relaxed_in": "r²SCAN", "starting_structure": "a calculated one from the Alexandria database"}, "ground_state": {"method": "r²SCAN", "program": "dft", "energy_above_hull_meV_per_atom": 74, "magnetic_order": "none"}, "notes_on_the_results": {"notes": ["In 10²¹ V/m², Vzz comes out as −7.8 (asymmetry 0.23) at Pd. That isn't given as a value, since it's what is left of large parts that cancel, on which our codes have disagreed.", "By Löwdin's projections, As's p orbital along the axis of Vzz holds 1.15 electrons, and the two across it 1.29 each on average. These counts move charge from anions to cations, so they compare only between sites with like neighbours, and to about 0.03 electron. In our tests an imbalance of under 0.2 electron followed the gradient poorly.", "At Ca, a coarser mesh of k-points may change the gradient by up to a quarter, or by 0.04 × 10²¹ V/m² where it is small."]}, "run_times": {"this_property": ["r²SCAN single point with electric field gradients (6 atoms, 16×16×16 k-mesh): 15 s on 16 vCPUs (AMD EPYC).", "r²SCAN single point with electric field gradients (6 atoms, 12×12×12 k-mesh): 27 s on 4 vCPUs (Intel Xeon).", "r²SCAN single point (6 atoms, 900 k-points): 21 s on 4 vCPUs (Intel Xeon).", "Together these used 7.2 vCPU-minutes."]}}